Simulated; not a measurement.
{"property": "capture of carriers at a defect's level", "host": "β-Si₃N₄", "formula": "Si3N4", "space_group": "P6_3/m", "defect": "Si on a site of N next to Ti on a site of Si", "symbol": "Si_N–Ti_Si", "level": "(-1/-2)", "lies_on": "site 2 of N's 2 kinds (3 Si at a mean 1.74 Å in the crystal)", "series": ["Capture at the levels of Si_N–Ti_Si in β-Si₃N₄", "Capture at the (-1/-2) level of Si_N in β-Si₃N₄, alone and with a neighbouring defect", "Capture at the (-1/-2) level of Ti_Si in β-Si₃N₄, alone and with a neighbouring defect"], "method": "Every value is calculated by DFT, and not measured, in our plane-wave PAW DFT code. Each is under its method's name: the screened hybrid HSE06; DD-r²SCAN, which is r²SCAN with a share of 1/ε∞ = 0.248 of unscreened exact exchange; the middle-range hybrid HISS; or plain r²SCAN, whose gap is too narrow. The cell has 168 sites, on r²SCAN's lattice, with one mean-value k-point and smooth cutoffs centred on 480 eV (HSE06 and HISS) and 510 eV (DD-r²SCAN and r²SCAN). Each charge's start came from a search of many sites, shapes and spins in r²SCAN and HSE06, on an earlier build. HSE06 relaxed those starts. To find two states that a downhill path joins, one charge's structure is then given the other charge and relaxed. Each method relaxed both states at those spins, and followed each along the line through the minima, with closed shells kept unpolarised. Lower electronic states were searched for at both minima's structures, and not at the other points. The points take a looser SCF tolerance than the default, which moved a test's energy by under 0.2 meV. Where the carrier leaves its orbital on the defect, the difference of the two curves is extended as a straight line. Levels have Kumagai and Oba's correction (Phys. Rev. B 89, 195205), and count from that method's own band edges. The ions beyond the cell are added, as a second vibration that a point charge displaces, to the relaxation energies, Huang–Rhys factors, light, barriers and cross-sections. Cross-sections follow Alkauskas, Yan and Van de Walle (Phys. Rev. B 90, 075202), on each method's anharmonic curves. All take HSE06's electron–phonon coupling with the bands within 26 meV of the edge, uncorrected for the cell's charge, and a point charge's Sommerfeld factor at HSE06's harmonic mean mass. That analysis is by our own code. There is no spin–orbit coupling, dispersion term, vibrational entropy or narrowing of the gap by vibrations.", "lab_check": {"result": "This kind missed most of the marks that were set before it was compared with measurements. Only its levels passed. The figures are HSE06's, mostly for Si, Ge and GaN, and no gate oxide or silicon nitride was checked.", "levels": "Passed in HSE06 and DD-r²SCAN, and missed in the other two. 55 of 57 were found, and missed by 0.13 eV on average (10% of the gap), and by up to 0.67. DD-r²SCAN's missed by 0.13, HISS's by 0.18 and r²SCAN's by 0.28. Differences within a host missed by 0.14 eV, which is 90% of their mean size, though those over 0.2 eV had the right sign in 93% of pairs. The only three in oxides (Ga₂O₃ and ZnO) were all about 0.4 eV too shallow (34 to 71% of their depth). HSE06's gaps of GaN and AlN are 8% too narrow, and the other hybrids' 5 to 16% too wide. Oxides' gaps may be further off.", "relaxation_energies": "Missed. 20 were too large by 0.17 eV on average (53% of the measured mean), as an offset and not a factor, and the other hybrids' were larger still. In GaN about 0.07 eV of that comes from how the measured ones are defined. Changes within a host were good to 28%, and those over 0.1 eV had the right sign in 96% of pairs. Ten phonon energies were 37% too low, largely as they leave out the ions beyond the cell.", "light": "Missed. All 16 energies were too low, by 0.45 eV on average (17%; DD-r²SCAN's missed by 12% and HISS's by 11%) and by up to 1.3 in ZnO, though changes over 0.2 eV within a host all had the right sign. Ten widths in GaN were within 11% on average, but their order was unreliable.", "cross_sections": "Missed badly. 30 of 44 got a value. The 16 that release under three times their relaxation energy were off by a median factor of 10, and by up to 10⁵. The other 14 were off by a median factor of about 6,000, and by up to 10¹⁰ or more, nearly all too low, as were all 7 at attractive centres.", "barriers": "Missed. The cross-sections' own had a value for only 11, which missed by 0.02 eV on average, or as much as their size. Of the 16 classical barriers on the curves, 8 were under 0.1 eV, and the rest were 0.12 to 2.3 eV. So a high barrier or a small cross-section here doesn't show that the real capture is slow."}, "known_error": "A random sample, of 69 levels of 25 defects, was repeated in HSE06 in a cell about twice as large, at one k-point. In gaps over 2 eV the levels moved by 0.3% of the gap on average, the relaxation energies by 1.5% of their mean and the barriers by 5% of theirs. In narrower gaps those were 1.3%, 7% and 27%, the last mostly in a few cases. Cross-sections typically moved under twofold, but at worst by over 10⁵ (in Ge). By the later, fuller set of those repeats, about one in nine distances between the minima, and one in seven Huang–Rhys factors, moved by 10% or more. Searching 26 crossings in all coordinates changed their barriers by about 20% of their mean, and lowered 5 by over 0.1 eV. In a small cell, VASP's HSE06 repeated 172 sums of the two relaxation energies to 0.3% of their mean in the wider gaps, and to 0.5% in the narrower. In one more it ended in another electronic state, and was 55% higher. A barrier that rests on an extended curve is rough. Searching 61 defects again, with three times the random moves, found a lower state at 7 of their 183 stable charges (4%).", "definitions": "Q is the mass-weighted distance along the straight line from the higher charge's minimum (x = 0) to the lower's (x = 1). A charge's relaxation energy is its energy at the other's structure above its own minimum. Its phonon energy is from the cell's curvature along Q about that minimum, and its Huang–Rhys factor counts the phonons in its relaxation. A barrier on the curves is the least classical energy at which the two states meet, with the carrier at its band's edge. Tunnelling or a crossing off the line can make a real activation energy far lower, and a repulsive centre's field adds to it. Marcus's is (released − λ)²/4λ, for the mean relaxation energy λ, where the two are within twofold. A capture is inverted if it releases more than the final charge's relaxation energy. Light's energies are vertical ones, between the level and that band's edge. They're given where they lie in the gap and both charges keep the carrier on the defect, and don't show that it glows. A width is at half height, for a Gaussian. It takes one vibration along the line for all those in the cell, and so is narrower than they would give wherever soft and stiff ones both take part. A cross-section is for direct capture by many phonons alone, into one final structure, and is the coefficient over √(3kT/m), with the density-of-states mass. It leaves out capture through excited or hydrogen-like states, other vibrations, Auger capture and light, so a real one can be far larger. The carrier is taken to be in its band, though many oxides trap holes by themselves. A host's atom between the sites, with an empty site beside it, has sometimes just swung aside by about 1 Å, with its bonds whole. A small v is a vacancy.", "notes_with_values_in_HSE06_unless_they_name_another_method": ["Some of these results are doubtful; see the notes after them."], "band_gap_eV": {"HSE06": 5.77, "DD-r²SCAN": 6.95, "HISS": 6.62, "r²SCAN": 4.99}, "level_above_valence_band_eV": {"HSE06": 4.0, "DD-r²SCAN": 4.52, "HISS": 4.41, "r²SCAN": 3.52}, "distance_between_the_minima_u½Å": {"HSE06": 1.53, "DD-r²SCAN": 1.66, "HISS": 1.6, "r²SCAN": 1.59}, "longest_move_of_an_atom_Å": {"HSE06": 0.16, "DD-r²SCAN": 0.17, "HISS": 0.16, "r²SCAN": 0.17}, "part_of_each_relaxation_energy_from_ions_beyond_the_cell_eV": 0.21, "states": [{"charge": -1, "net_spin_μB": 0, "structure_in_HSE06": "One Ti lies 0.59 Å from a 4-fold site of Si, with 4 N at 1.85 to 2.49 Å and 1 Si at 2.26 Å. One Si lies between the sites, with 2 Si at 2.17 Å and 1 Ti at 2.26 Å. Those two atoms are 2.26 Å apart.", "relaxation_energy_eV": {"HSE06": 0.71, "DD-r²SCAN": 0.76, "HISS": 0.8, "r²SCAN": 0.66}, "phonon_energy_meV": {"HSE06": 44, "DD-r²SCAN": 43, "HISS": 46, "r²SCAN": 40}, "Huang_Rhys_factor": {"HSE06": 13.0, "DD-r²SCAN": 14.0, "HISS": 14.0, "r²SCAN": 13.0}}, {"charge": -2, "net_spin_μB": 1, "structure_in_HSE06": "One Ti lies 0.61 Å from a 4-fold site of Si, with 4 N at 1.93 to 2.47 Å and 1 Si at 2.36 Å. One Si lies between the sites, with 3 Si at 2.18 to 2.60 Å and 1 Ti at 2.36 Å. A 3-fold site of N is empty, 2.35 Å from the Ti and 1.10 Å from the Si. Those two atoms are 2.36 Å apart.", "relaxation_energy_eV": {"HSE06": 0.65, "DD-r²SCAN": 0.69, "HISS": 0.69, "r²SCAN": 0.62}, "phonon_energy_meV": {"HSE06": 41, "DD-r²SCAN": 39, "HISS": 40, "r²SCAN": 39}, "Huang_Rhys_factor": {"HSE06": 12.0, "DD-r²SCAN": 14.0, "HISS": 14.0, "r²SCAN": 12.0}}], "electron_capture": {"reaction": "Si_N–Ti_Si(-1) + e⁻ → Si_N–Ti_Si(-2)", "centre": "repulsive", "energy_released_eV": {"HSE06": 1.76, "DD-r²SCAN": 2.44, "HISS": 2.21, "r²SCAN": 1.47}, "Marcus's_barrier_eV": {"HSE06": 0.43, "DD-r²SCAN": 1.01, "HISS": 0.72, "r²SCAN": 0.27}, "emitted_light_eV": {"HSE06": 1.11, "DD-r²SCAN": 1.75, "HISS": 1.52, "r²SCAN": 0.85}, "its_width_at_0_K_eV": {"HSE06": 0.49, "DD-r²SCAN": 0.49, "HISS": 0.5, "r²SCAN": 0.47}, "absorbed_light_that_frees_the_carrier_eV": {"HSE06": 2.48, "DD-r²SCAN": 3.2, "HISS": 3.01, "r²SCAN": 2.13}, "doubts_on_the_cross_section": "With the coupling at Si_N–Ti_Si(-1) instead, HSE06 gives 5.6e-23 cm².", "direct_multiphonon_cross_section_at_300_K_cm²": {"HSE06": 4.8e-21, "DD-r²SCAN": "under 1e-24", "HISS": 2.8e-23, "r²SCAN": 8.5e-20}, "in_HSE06": {"coupling_eV_per_u½Å": 0.039, "coupling_taken_at": "Si_N–Ti_Si(-2)", "Sommerfeld_factor_at_300_K": 0.0019, "coefficient_at_300_K_cm³_per_s": 6.7e-14, "cross_section_cm²": {"150 K": 4.4e-22, "450 K": 2.2e-20}, "its_activation_energy_near_300_K_eV": 0.09}}, "hole_capture": {"reaction": "Si_N–Ti_Si(-2) + h⁺ → Si_N–Ti_Si(-1)", "centre": "attractive", "energy_released_eV": {"HSE06": 4.0, "DD-r²SCAN": 4.52, "HISS": 4.41, "r²SCAN": 3.52}, "barrier_on_the_curves_eV": {"HSE06": "over 2.5", "DD-r²SCAN": "over 2.5", "HISS": "over 2.5", "r²SCAN": "over 2.5"}, "Marcus's_barrier_eV": {"HSE06": "over 2.5", "DD-r²SCAN": "over 2.5", "HISS": "over 2.5", "r²SCAN": "over 2.5"}, "emitted_light_eV": {"HSE06": 3.29, "DD-r²SCAN": 3.75, "HISS": 3.62, "r²SCAN": 2.86}, "its_width_at_0_K_eV": {"HSE06": 0.52, "DD-r²SCAN": 0.52, "HISS": 0.54, "r²SCAN": 0.49}, "absorbed_light_that_frees_the_carrier_eV": {"HSE06": 4.65, "DD-r²SCAN": 5.2, "HISS": 5.11, "r²SCAN": 4.14}, "doubts_on_the_cross_section": "In HSE06 the capture releases over three times its relaxation energy, where one vibration gives far too little, and other routes usually take over. An attractive centre often captures much faster through its hydrogen-like states.", "direct_multiphonon_cross_section_at_300_K_cm²": {"HSE06": "under 1e-24", "DD-r²SCAN": "under 1e-24", "HISS": "under 1e-24", "r²SCAN": "under 1e-24"}, "in_HSE06": {"coupling_eV_per_u½Å": 0.0006, "coupling_taken_at": "Si_N–Ti_Si(-1)", "Sommerfeld_factor_at_300_K": 41.0}}, "agreement_between_methods": {"the_level_lies": {"in the gap's upper half": "HSE06, DD-r²SCAN, HISS and r²SCAN"}, "the_lower_barrier_on_the_curves_is": {"the electron's": "HSE06, DD-r²SCAN, HISS and r²SCAN"}, "the_electron's_capture_is": {"inverted": "HSE06, DD-r²SCAN, HISS and r²SCAN"}, "the_hole's_capture_is": {"inverted": "HSE06, DD-r²SCAN, HISS and r²SCAN"}, "range_of_λ_among_the_hybrids_as_percent_of_its_mean": 9}, "atoms_in_HSE06": {"orbital_that_takes_the_carrier": "By Löwdin's projections at x = 0.5 and one k-point, which can make like atoms differ, it has 79% on Ti1 (mostly d), and 1% on the half of the atoms that is furthest from the defect.", "bonds_and_near_distances_that_change_most_Å_from_-1_to_-2": ["Ti1–Si1 2.263 → 2.356", "N1–Ti1 1.855 → 1.938", "Si5–N4 1.750 → 1.832", "Si4–N1 1.696 → 1.665", "N2–Ti1 1.909 → 1.935", "N3–Ti1 1.910 → 1.933"], "columns": "atom | place at x = 0, in Å from the defect's middle | move to x = 1, in Å | moments at x = 0 and 1, in μB | Bader charges likewise", "nearest_atoms": ["Si1 | 0.38 1.07 0.00 | 0.11 0.07 0.00 | 0.00 0.02 | 0.51 0.24", "N1 | -2.22 -1.29 -0.01 | 0.00 0.00 0.00 | 0.00 0.03 | -2.17 -2.25", "N2 | 0.46 -1.20 -1.71 | 0.01 0.00 -0.06 | 0.00 0.01 | -2.19 -2.25", "N3 | 0.46 -1.19 1.71 | 0.02 0.00 0.06 | 0.00 0.01 | -2.19 -2.25", "Si2 | -0.59 2.22 -1.56 | 0.00 0.00 0.01 | 0.00 0.01 | 1.80 1.78", "Si3 | -0.59 2.22 1.56 | 0.00 0.00 -0.01 | 0.00 0.01 | 1.80 1.78", "Si4 | -2.32 -2.98 -0.01 | 0.01 0.03 0.00 | 0.00 0.02 | 3.19 3.19", "Si5 | 1.50 3.71 0.00 | -0.05 -0.15 0.00 | 0.00 0.00 | 3.15 3.03", "N4 | 1.77 5.44 0.00 | -0.02 -0.07 0.00 | 0.00 0.00 | -2.39 -2.38"]}, "curves_in_HSE06": {"columns": "x | Q in u½Å | the cell's energy in eV above its own minimum, of Si_N–Ti_Si(-1) | of Si_N–Ti_Si(-2). Brackets mark a point that the curve leaves out, as one charge's electrons are changing their state there or before it, and a dash one that wasn't obtained.", "points": ["-1.99 | -3.05 | 2.616 | (4.455)", "-1.49 | -2.29 | 1.417 | 3.021", "-1.01 | -1.55 | 0.619 | 1.885", "-0.52 | -0.79 | 0.153 | 1.037", "0.00 | 0.00 | 0.000 | 0.446", "0.25 | 0.38 | 0.033 | 0.252", "0.50 | 0.77 | 0.130 | 0.113", "0.75 | 1.15 | 0.288 | 0.029", "1.00 | 1.53 | 0.505 | 0.000", "1.56 | 2.39 | 1.205 | 0.155", "2.08 | 3.19 | 2.174 | 0.633", "2.55 | 3.92 | 3.398 | 1.438", "3.01 | 4.62 | 4.979 | 2.643"]}, "host_crystal": {"primitive_cell_Å": ["0.0000 0.0000 -2.9061", "3.8027 -6.5865 0.0000", "-7.6055 0.0000 0.0000"], "supercell_matrix": [[0, 2, 1], [0, 1, -1], [-4, -1, 0]], "nearest_image_Å": 13.2, "means_over_directions_in_r²SCAN": {"optical_permittivity": 4.02, "static_permittivity": 7.75, "mean_longitudinal_optical_phonon_meV": 130}, "masses_of_one_band_and_valley_in_HSE06": {"electron": {"density_of_states": 0.71, "harmonic_mean": 0.47}, "hole": {"density_of_states": 1.0, "harmonic_mean": 0.96}}}, "notes_on_the_results": {"notes_with_values_in_HSE06_unless_they_name_another_method": ["Si_N–Ti_Si(-1) is never the lowest charge if another defect of the same atoms counts at 0 (a negative U), by at least 0.00 eV: 0 and -2 are equal at 4.01 eV from the valence band's edge, though their lowest states and its own aren't all on one kind of site.", "In the search for starts this pair at -2 lay above its separated parts at every Fermi level, so there it isn't bound, and would last only while they can't move."]}, "run_times": ["HSE06 relaxation and search for lower electronic states in our DFT code, 3 runs (168 atoms): 23 to 27 s each on one H100.", "HSE06 in our DFT code: both charges' relaxations, the points of both curves, and the searches for lower electronic states (168 atoms): 149 s on one H100.", "HSE06 relaxation of the perfect supercell, and band edges in the primitive cell, in our DFT code (168 atoms): 27 s on one H200.", "HSE06 electron–phonon couplings with the band edges in our DFT code (168 atoms): 107 s on one H100.", "DD-r²SCAN in our DFT code: both charges' relaxations, the points of both curves, and the searches for lower electronic states (168 atoms): 212 s on one H100.", "DD-r²SCAN relaxation of the perfect supercell, and band edges in the primitive cell, in our DFT code (168 atoms): 17 s on one H200.", "HISS in our DFT code: both charges' relaxations, the points of both curves, and the searches for lower electronic states (168 atoms): 223 s on one H100.", "HISS relaxation of the perfect supercell, and band edges in the primitive cell, in our DFT code (168 atoms): 37 s on one H200.", "r²SCAN in our DFT code: both charges' relaxations, the points of both curves, and the searches for lower electronic states (168 atoms): 752 s on 32 vCPUs (AMD EPYC 9755).", "r²SCAN relaxation of the perfect supercell, and band edges in the primitive cell, in our DFT code (168 atoms): 12 s on 32 vCPUs (AMD EPYC)."]}